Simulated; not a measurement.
{"formula": "SmNbO4", "space_group": "C2/c", "property": "Seebeck coefficient against doping and temperature", "of": {"carriers": "electrons"}, "method": {"name": "Boltzmann equation at a constant relaxation time, on r²SCAN's bands with spin–orbit coupling", "program": "VASP 6.6.1 and BoltzTraP2 26.3.1", "known_error": "In our only tests with gaps over 1 eV in r²SCAN, on three oxides and TiCoSb, whose gaps reach 2.2 eV, it fell short of all 14 measured coefficients, typically by a third."}, "notes": ["The bands are VASP's, with its own PAW files, since our DFT code can't give spin–orbit coupling with the PAW files that we made to hold 4f in the core. So their gap without the coupling can differ from the ground state's.", "BoltzTraP2 interpolated the bands from 335 k-points that symmetry leaves distinct, and misses further points near the edges by about 2 meV.", "Each mass is that of one parabolic band with as many electrons and the same conductivity or Seebeck coefficient.", "The values without an axis are for grains of all orientations side by side. In so low a symmetry the axes are the conductivity's principal ones, which are found anew at each doping and temperature.", "While one sign of carrier conducts, the coefficient depends on how the relaxation time changes with energy, and not on its length. The second set of values has scattering in proportion to the density of states, which in doped crystals missed measurements by more, nearly always falling short, and sometimes had the wrong sign.", "Doping only moves the Fermi level in the static crystal's bands, which is crude at 10²¹ per cm³. Phonon drag and polarons are left out, and whether the crystal can be so doped or so heated isn't calculated.", "The remaining notes are on the crystal's structure and ground state.", "Sm is calculated as trivalent, with its 4f electrons held in the core, so their moment and levels are left out. Its PAW file is pslibrary's, regenerated with an added f projector that was set by agreement with VASP.", "Sm's empty 4f level may really lie below the conduction band, and narrow the gap.", "The gap in r²SCAN is usually too narrow, unless a real 4f level lies inside it."], "caution": "Some of these results are doubtful; see the notes after them.", "values": {"net_doping_per_cm3": [1e+18, 1e+19, 1e+20, 1e+21], "seebeck_coefficient_microvolt_per_K": {"300 K": [-650, -453, -262, -104], "600 K": [-749, -551, -354, -169], "900 K": [-794, -596, -398, -205]}, "seebeck_coefficient_with_scattering_by_density_of_states_microvolt_per_K": {"300 K": [-546, -351, -176, -52], "600 K": [-671, -473, -279, -110], "900 K": [-732, -534, -337, -151]}, "seebeck_coefficient_by_axis_microvolt_per_K": {"best conducting": {"300 K": [-652, -455, -263, -105], "600 K": [-752, -554, -358, -173], "900 K": [-798, -600, -402, -208]}, "second": {"300 K": [-665, -467, -274, -113], "600 K": [-758, -560, -362, -174], "900 K": [-799, -601, -403, -207]}, "third": {"300 K": [-626, -429, -240, -85], "600 K": [-721, -523, -326, -142], "900 K": [-770, -572, -374, -183]}}, "conductivity_over_relaxation_time_1e18_per_ohm_m_s": {"300 K": [0.018, 0.18, 1.8, 15], "600 K": [0.015, 0.15, 1.4, 13], "900 K": [0.012, 0.12, 1.2, 11]}, "conductivity_over_relaxation_time_by_axis_1e18_per_ohm_m_s": {"best conducting": {"300 K": [0.028, 0.28, 2.7, 24], "600 K": [0.023, 0.23, 2.3, 21], "900 K": [0.019, 0.19, 1.9, 17]}, "second": {"300 K": [0.015, 0.15, 1.5, 14], "600 K": [0.014, 0.14, 1.3, 13], "900 K": [0.011, 0.11, 1.1, 10]}, "third": {"300 K": [0.011, 0.11, 1.0, 7.4], "600 K": [0.0072, 0.071, 0.7, 5.7], "900 K": [0.0051, 0.051, 0.5, 4.3]}}, "fermi_level_above_the_conduction_band_bottom_eV": {"300 K": [-0.12, -0.06, 0.0, 0.1], "600 K": [-0.31, -0.19, -0.07, 0.07], "900 K": [-0.54, -0.36, -0.18, 0.02]}, "conductivity_mass_in_electron_masses": {"300 K": [1.6, 1.6, 1.6, 1.9], "600 K": [1.9, 1.9, 2.0, 2.2], "900 K": [2.4, 2.4, 2.4, 2.6]}, "seebeck_mass_in_electron_masses": {"300 K": [3.4, 3.4, 3.5, 3.8], "600 K": [3.6, 3.6, 3.6, 3.6], "900 K": [3.4, 3.4, 3.4, 3.3]}, "highest_power_factor_over_relaxation_time_1e10_W_per_m_K2_s": {"300 K": 17, "600 K": 37, "900 K": 45}, "doping_at_that_power_factor_per_cm3": {"300 K": 5e+20, "600 K": 1e+21, "900 K": 1e+21}, "seebeck_coefficient_at_that_power_factor_microvolt_per_K": {"300 K": -139, "600 K": -169, "900 K": -205}, "gap_of_these_bands_eV": 4.17}, "structure": {"cell": {"a": 7.204, "b": 11.203, "c": 5.151, "beta": 131.66}, "sites": [["Sm", "4e", 0, 0.1285, 0.25], ["Nb", "4e", 0, 0.6075, 0.25], ["O", "8f", 0.1553, 0.2916, 0.6604], ["O", "8f", 0.2437, 0.4671, 0.1927]], "relaxed_in": "r²SCAN", "starting_structure": "a calculated one from the Materials Project"}, "ground_state": {"method": "r²SCAN", "program": "our DFT code", "energy_above_hull_meV_per_atom": 0, "magnetic_order_without_4f_moments": "none"}, "notes_on_the_results": {"notes": ["The bands have a gap of 4.17 eV, against a gap of 4.17 eV without spin–orbit coupling. The 4f electrons of Sm are held in the core. That leaves out their moments, which would scatter the carriers, and their levels, which may lie in the gap and trap them.", "Within 0.3 eV of their bottom, the conduction bands have minima at the zone-boundary point k = (0, 1, 0) (one valley) and at a point near k = (0.11, 0.01, 0.38) (2 valleys, 0.02 eV higher). Here k is in the reciprocal axes of the conventional cell. Valleys with a barrier of under 15 meV between them count as one.", "The highest power factor is sought among the dopings of 10¹⁷ to 10²¹ per cm³ that give the coefficient the carriers' own sign, and leave the Fermi level within 0.5 eV of the gap. At 600 and 900 K it is still rising at one of those limits."]}, "run_times": {"this_property": ["VASP, r²SCAN single point, 2 runs (12 atoms): 90 s (32 k-points, light settings) and 5.5 min (128 k-points) on 4 vCPUs (AMD EPYC).", "VASP, r²SCAN single point with band energies (12 atoms, 60 k-points, bands at 120 k-points): 2.9 min on 16 vCPUs (AMD EPYC).", "VASP, r²SCAN+SOC single point with band energies, 3 runs (12 atoms, 60 k-points): from 12 min (bands at 42 k-points) to 38 min (bands at 254 k-points) on 16 vCPUs (AMD EPYC), summing to 66 min.", "BoltzTraP2, band interpolation and Boltzmann transport (12 atoms, 11 bands, 335 irreducible k-points): 8 s on 4 vCPUs (Intel Xeon).", "BoltzTraP2, band interpolation and search for valleys (12 atoms, 11 bands, 335 irreducible k-points): 4 s on 4 vCPUs (Intel Xeon).", "Together these used 19 vCPU-hours."]}}